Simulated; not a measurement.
{"formula": "CaFeO3", "space_group": "P2_1/c", "property": "Bader charges", "method": {"name": "r²SCAN+U (U = 2.5 eV on Fe), with Bader's analysis of the density", "program": "our DFT code", "known_error": "In our tests on over 100 crystals, our DFT code's and VASP's mean charges of an element differed by 0.01 e in the median, and by about 0.3 e at most, in perchlorates, where our DFT code's match a calculation with all the electrons."}, "notes": ["A Bader charge is not an oxidation state: in a salt it's usually smaller, and in an alloy it also counts how the atoms share the space.", "Our own script averages the atoms' charges, and gives any maximum of the density on a bond between two like atoms of a non-metal or metalloid to those atoms.", "Electrons between the atoms, as in an electride, count as an atom's unless the density has a maximum there.", "The remaining notes are on the crystal's structure and ground state.", "The measured crystal that matches it was made under high pressure, and may be only metastable at normal pressure.", "r²SCAN+U can choose the wrong magnetic order, or give one to a crystal that really has none."], "caution": "The crystal's structure or ground state is in some doubt; see the notes after the results.", "values": {"mean_charges_e": {"Ca": 1.61, "Fe": 1.97, "O": -1.19}, "mean_basin_volumes_Å3": {"Ca": 11.1, "Fe": 6.7, "O": 11.9}}, "structure": {"cell": {"a": 5.311, "b": 5.363, "c": 9.204, "beta": 125.19}, "sites": [["Ca", "4e", 0.2421, 0.0401, 0.75], ["Fe", "2a", 0, 0, 0], ["Fe", "2d", 0.5, 0, 0.5], ["O", "4e", 0.1724, 0.2157, 0.4632], ["O", "4e", 0.2478, 0.7102, 0.4634], ["O", "4e", 0.3171, 0.0139, 0.247]], "relaxed_in": "r²SCAN+U (U = 2.5 eV on Fe)", "starting_structure": "a calculated one from the Materials Project"}, "ground_state": {"method": "r²SCAN+U", "program": "our DFT code", "energy_above_hull_meV_per_atom": 0, "magnetic_order": "ferromagnetic"}, "notes_on_the_results": {"notes": ["The remaining notes are on the crystal's structure and ground state.", "The crystal's structure is within 0.1 Å of space group Pnma.", "The crystal comes out as a metal with its U, which suits insulators: a U favours moments, and an order of charges or orbitals that would open a gap can be missed."]}, "run_times": {"this_property": ["Our DFT code, r²SCAN+U single point with Bader charges (20 atoms, 420 k-points, spin-polarised): 64 s on 16 vCPUs (AMD EPYC)."]}}